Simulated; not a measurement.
{"formula": "K2BaCeO4", "space_group": "P2/m", "property": "orbital make-up of the electronic states", "method": {"name": "r²SCAN, with Löwdin's projections of the states", "program": "our DFT code", "known_error": "In our tests on 61 crystals, our DFT code and VASP agreed within 0.05 eV on a centre and 1 point on a share nine times in ten, but another choice of orbitals often changes a share by 10 to 60% of itself, and typically moves a centre by 0.1 eV, or by 0.3 for an early metal's d and 0.7 for a metal's p."}, "notes": ["Our DFT code projects the states on free atoms' orbitals, made orthogonal by Löwdin's method, and our own script averages over energy, so counts and shares are approximate.", "A shell's centre is the mean energy of the middle 80% of its filled states, over all its element's atoms, and its marks are the means around their 10% and 90% points. Its count includes its share of the bonds, so a formally empty shell has one too.", "What a shell has below the lowest energy that is counted, as in the 2s bands of N, O and F, is left out, so its count can be short.", "Energies are from the valence-band top, and states are counted down to −12 eV, or −17 for K 3p and Ba 5p. A shell may have gaps between its marks, so its centre is a mean and needn't be a level. Weight in a distant band can pull a mark far out, and the centre too.", "The shares of the highest filled and the lowest empty state are means over any states that are degenerate with them. Those within 0.3 eV can differ, since a flatter band nearby can outweigh that state.", "The rest of the states lies in shells that aren't named, such as most elements' outer s, or in no orbital, as between the atoms. Most metals' empty p shells aren't projected on, so their neighbours' counts and shares take in part of that weight.", "The empty d shell of Ba is projected on for the shares, and not for the counts.", "The d shells of Ba and Ce are wide enough to take in part of the neighbours' states, so their weight in the filled states can be too high.", "These states are calculated without spin–orbit coupling, which would split Ba 5p and Ce 4f.", "The remaining notes are on the crystal's structure and ground state.", "The gap in r²SCAN is typically 20 to 30% too narrow, by our tests."], "values": {"filled_shells": {"K 3p": {"electrons_per_atom": 6.0, "centre_eV": -12.67, "lower_mark_eV": -13.6, "upper_mark_eV": -11.8}, "Ba 5p": {"electrons_per_atom": 5.9, "centre_eV": -10.42, "lower_mark_eV": -10.9, "upper_mark_eV": -8.9}, "Ce 5d": {"electrons_per_atom": 1.5, "centre_eV": -1.71, "lower_mark_eV": -2.6, "upper_mark_eV": -0.8}, "Ce 4f": {"electrons_per_atom": 0.9, "centre_eV": -0.67, "lower_mark_eV": -1.3, "upper_mark_eV": -0.2}, "O 2p": {"electrons_per_atom": 5.0, "centre_eV": -1.06, "lower_mark_eV": -2.0, "upper_mark_eV": -0.3}}, "shares_within_0.3_eV_of_the_valence_band_top_percent": {"O 2p": 85, "Ce 4f": 6, "Ba 5d": 1, "the rest": 8}, "shares_within_0.3_eV_of_the_conduction_band_bottom_percent": {"Ce 4f": 97, "O 2p": 1, "the rest": 1}, "shares_of_the_highest_filled_state_percent": {"O 2p": 84, "Ce 4f": 6, "the rest": 10}, "shares_of_the_lowest_empty_state_percent": {"Ce 4f": 98, "Ba 5d": 1, "the rest": 1}}, "structure": {"cell": {"a": 6.608, "b": 3.698, "c": 6.586, "beta": 110.6}, "sites": [["K", "1a", 0, 0, 0], ["K", "1e", 0.5, 0.5, 0], ["Ba", "1f", 0, 0.5, 0.5], ["Ce", "1g", 0.5, 0, 0.5], ["O", "2m", 0.2892, 0, 0.6902], ["O", "2n", 0.2924, 0.5, 0.3033]], "relaxed_in": "r²SCAN", "starting_structure": "a calculated one from the Alexandria database"}, "ground_state": {"method": "r²SCAN", "program": "our DFT code", "energy_above_hull_meV_per_atom": 28, "magnetic_order": "none"}, "notes_on_the_results": {"notes": ["The highest energy at which K 3p holds most of the states is −11.68 eV, and the next band begins 0.80 eV above that. The highest energy at which Ba 5p holds most of the states is −9.93 eV, and the next band begins 7.45 eV above that."]}, "run_times": {"this_property": ["Our DFT code, r²SCAN single point with density of states, 2 runs (8 atoms, 112 k-points, 1,215-point k-mesh for the density of states): 20 to 30 s each on 16 vCPUs (Intel Xeon).", "Of these, the runs added for the analysis of the shells (methods run: r²SCAN) used 5.3 vCPU-minutes.", "Of these, the runs added for the analysis of the band edges (methods run: r²SCAN) used 8.0 vCPU-minutes.", "A calculation may also rest on runs that weren't added for it."]}}